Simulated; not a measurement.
{"formula": "Ba2Ru2Ge2N", "space_group": "C2/m", "property": "relaxed structure and formation energy", "method": {"name": "r²SCAN", "program": "dft", "known_error": "On alloys and other crystals with few anions or none in our tests, it missed measured formation enthalpies by 0.05 eV per atom and volumes by 1.5% on average. Its competing phases and elements may have used any of our builds. Put on one zero, their energies agreed within 0.13 meV per atom in nine of ten, but about one magnetic run in fifty ended in another state."}, "notes": ["A learned potential took the relaxation's first steps, and DFT finished it. No distortion of lower symmetry was looked for, except any that an order of spins or orbitals brings, so the crystal may be unstable against one.", "The hull is built from a list of measured and predicted phases of these elements, in the same method. Most of those were relaxed by a learned potential and then loosely by DFT, which in a few left the potential's cell as it was.", "In our tests the cohesive energies of 22 transition metals missed by 0.4 eV per atom on average, and a compound carries its elements' errors in proportion.", "The states at the Fermi level are averaged over about 0.1 eV.", "The formation energy is relative to bcc Ba, hcp Ru, diamond Ge and N₂ molecules.", "Our list of phases has no other structure of this formula, so none was compared."], "structure": {"cell": {"a": 11.817, "b": 4.158, "c": 7.739, "beta": 123.96}, "sites": [["Ba", "4i", 0.4425, 0, 0.6876], ["Ru", "4i", 0.1763, 0, 0.0614], ["Ge", "4i", 0.1992, 0, 0.7652], ["N", "2a", 0, 0, 0]], "relaxed_in": "r²SCAN", "before_relaxation": {"source": "a calculated one from the Alexandria database", "space_group": "C2/m", "cell": {"a": 11.882, "b": 4.225, "c": 7.794, "beta": 124.57}, "sites": [["Ba", "4i", 0.4419, 0, 0.689], ["Ru", "4i", 0.1778, 0, 0.064], ["Ge", "4i", 0.1971, 0, 0.7633], ["N", "2a", 0, 0, 0]]}}, "values": {"formation_energy_eV_per_atom": -0.615, "energy_above_hull_meV_per_atom": 0, "cohesive_energy_eV_per_atom": 4.79, "band_gap_eV": 0.0, "states_at_fermi_level_per_eV_per_atom": 0.39, "unenhanced_sommerfeld_coefficient_mJ_per_K2_per_mol_of_atoms": 0.92, "density_g_per_cm3": 6.7, "volume_Å3_per_atom": 22.53, "magnetic_order": "none", "dimensions_of_bonding": 3, "is_polar": false, "nearest_neighbours_Å": {"Ru–N": 1.86, "Ru–Ge": 2.45, "Ba–N": 2.97}, "neighbours": {"Ba": "2 N at 2.97 Å, 5 Ge (1 at 3.25, 2 at 3.44 and 2 at 3.58 Å) and 4 Ru (2 at 3.38 and 2 at 3.62 Å) [1 more Ge at 3.98 Å]", "Ru": "1 N at 1.86 Å, 3 Ge (1 at 2.45 and 2 at 2.47 Å), 2 Ru at 3.18 Å and 4 Ba (2 at 3.38 and 2 at 3.62 Å)", "Ge": "3 Ru (1 at 2.45 and 2 at 2.47 Å) and 5 Ba (1 at 3.25, 2 at 3.44 and 2 at 3.58 Å) [1 more Ba at 3.98 Å]", "N": "2 Ru at 1.86 Å (180° apart) and 4 Ba at 2.97 Å [NRu₂Ba₄ octahedron, uneven bonds, angles 86 to 94°]"}, "shortest_distances_of_other_pairs_Å": {"Ge–Ge": 3.75, "Ba–Ba": 3.83}, "lowest_mixture_of_other_formulas": [{"formula": "BaRu2Ge2", "space_group": "Fddd", "share_of_atoms": 0.625, "formation_energy_eV_per_atom": -0.538, "structure_is_from": "the Materials Project"}, {"formula": "Ba3RuN3", "space_group": "P6_3/m", "share_of_atoms": 0.25, "formation_energy_eV_per_atom": -0.677, "structure_is_from": "the Materials Project"}, {"formula": "Ba3Ge2N2", "space_group": "P2_1/m", "share_of_atoms": 0.125, "formation_energy_eV_per_atom": -0.759, "structure_is_from": "the Materials Project"}], "energy_above_that_mixture_meV_per_atom": -15}, "notes_on_the_results": {"notes": ["The relaxed crystal is itself among the listed phases, one from Alexandria.", "No lower state came from starting with parallel or opposed spins."]}, "run_times": {"relaxation_and_ground_state": ["The learned potential PET-MAD, first guess at the structure, which DFT may not use (7 atoms): 16 s on 4 vCPUs (AMD EPYC).", "r²SCAN single point, 8 runs (7 atoms): from 9 s (225 k-points, light settings) to 25 s (225 k-points, spin-polarised, light settings) on 4 vCPUs (AMD EPYC), summing to 1.8 min.", "r²SCAN single point, 5 runs: from 9 s (14 atoms, 120 k-points, spin-polarised, light settings) to 13 s (7 atoms, 640 k-points) on 16 vCPUs (AMD EPYC), summing to 54 s.", "r²SCAN relaxation (7 atoms, 240 k-points, 6 steps): 13 s on 16 vCPUs (AMD EPYC).", "r²SCAN single point with band energies (7 atoms, 288 k-points, bands at 418 k-points): 13 s on 16 vCPUs (AMD EPYC).", "Together these used 30 vCPU-minutes."]}}